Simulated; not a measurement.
{"formula": "PdSn3", "space_group": "Cmce", "property": "core-level shift in X-ray photoemission", "of": {"line": "Sn 3d", "reference": "white tin, in space group 141"}, "method": {"name": "r²SCAN without spin–orbit coupling, with a core electron lifted to the Fermi level on one atom in a supercell of 64 atoms, and the valence electrons relaxed (ΔSCF). Our own script subtracts the reference crystal's result", "program": "VASP 6.6.1", "known_error": "In our tests on 43 lines of metals it missed the measured shifts by 0.3 eV on average, and Pd's and Pt's in intermetallics were about 0.6 too high."}, "notes": ["The sites of Sn are numbered as the structure lists them, and a value without a site is the mean over its atoms.", "A positive shift is a higher binding energy than the reference's. The initial-state part is from the level's depth in the ground state, and the screening part is positive where the hole is screened less well than in the reference. Satellites, vibrations and surfaces are left out.", "The level's depth is from the crystal's own cell, and the screening part from two runs of the supercell with the same settings, with the hole and without. There the hole's atom is a species of its own, and the others may have softer PAW files.", "The reference was calculated at its measured structure.", "The remaining notes are on the crystal's structure and ground state.", "r²SCAN puts grey tin, the reference for Sn, about 0.1 eV per atom too far below white tin, the metal (against the real difference in Mehl et al., arXiv:2010.07168). So a metal's formation energy can be about 0.1 eV too high for each Sn atom, as our fit to measured intermetallics also finds, with a wide scatter. That changes its energy above the hull only where elemental Sn is a competing phase."], "structure": {"cell": {"a": 17.359, "b": 6.486, "c": 6.527}, "sites": [["Pd", "8d", 0.0853, 0, 0], ["Sn", "8f", 0, 0.1609, 0.3385], ["Sn", "16g", 0.1681, 0.1694, 0.6719]], "relaxed_in": "r²SCAN", "starting_structure": "a measured one from the Crystallography Open Database"}, "values": {"binding_energy_from_the_fermi_level_eV": 485.14, "binding_energy_shift_eV": 0.24, "initial_state_part_eV": 0.17, "screening_part_eV": 0.07, "binding_energy_from_the_fermi_level_by_site_eV": {"Sn1": 485.25, "Sn2": 485.09}, "binding_energy_shift_by_site_eV": {"Sn1": 0.35, "Sn2": 0.19}, "initial_state_part_by_site_eV": {"Sn1": 0.25, "Sn2": 0.14}, "screening_part_by_site_eV": {"Sn1": 0.1, "Sn2": 0.05}, "counted_from": "the Fermi level", "reference_counted_from": "the Fermi level"}, "ground_state": {"method": "r²SCAN", "program": "our DFT code", "energy_above_hull_meV_per_atom": 50, "magnetic_order": "none"}, "run_times": {"this_property": ["VASP, r²SCAN ground state with its core levels, 2 runs: 51 s (2 atoms, 4,320 k-points) and 19 min (16 atoms, 270 k-points) on 16 vCPUs (AMD EPYC).", "VASP, r²SCAN ΔSCF core-level binding energy from a ground state and a core-hole run, 3 runs: from 2.8 min (32 atoms, 3×3×3 k-mesh) to 17 min (64 atoms, 16 k-points) on 16 vCPUs (AMD EPYC), summing to 32 min.", "Together these used 14 vCPU-hours.", "Its runs, timed or not, include those on its reference."]}}